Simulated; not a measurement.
{"formula": "Y2CBr2", "space_group": "P-3m1", "property": "effective masses", "method": {"name": "r²SCAN+rVV10 without spin–orbit coupling or phonons, as the bare bands' conductivity masses, averaged over each edge's carriers at 300 K", "program": "The DFT code and BoltzTraP2 26.3.1", "known_error": "In our tests against HSE06 with spin–orbit coupling, r²SCAN's mean masses were 8% off for the electrons of 12 semiconductors and 13% off for the holes of nine, which were mostly too light."}, "notes": ["A carrier's mass is the harmonic mean over directions.", "The distance to the next band is the least at one k-point, among the states within 0.1 eV of the edge.", "Spin–orbit coupling splits a degenerate valence top, and can make the holes' density-of-states mass lighter.", "The remaining notes are on the crystal's structure and ground state.", "The gap in r²SCAN+rVV10 is typically 20 to 30% too narrow, by our tests."], "values": {"electron_mass_mₑ": 0.52, "electron_masses_by_direction_mₑ": {"in the ab plane": 0.38, "along c": 2.5}, "electron_density_of_states_mass_mₑ": 1.6, "effective_density_of_conduction_states_at_300_K_per_cm3": 5.2e+19, "conduction_bottom_at": "M", "distance_to_the_next_conduction_band_eV": 3.23, "hole_mass_mₑ": 2.1, "hole_masses_by_direction_mₑ": {"in the ab plane": 1.4, "along c": 28}, "hole_density_of_states_mass_mₑ": 5.6, "effective_density_of_valence_states_at_300_K_per_cm3": 3.3e+20, "valence_top_at": "Γ", "distance_to_the_next_valence_band_eV": 0.0}, "structure": {"cell": {"a": 3.75, "c": 9.727}, "sites": [["Y", "2d", "1/3", "2/3", 0.1369], ["C", "1a", 0, 0, 0], ["Br", "2d", "1/3", "2/3", 0.6658]], "relaxed_in": "r²SCAN+rVV10", "starting_structure": "a calculated one, made by putting other elements into a structure from the Materials Project or the Crystallography Open Database and relaxing it with the learned potential PET-OMat"}, "ground_state": {"method": "r²SCAN+rVV10", "program": "dft", "energy_above_hull_meV_per_atom": 0, "magnetic_order": "none"}, "notes_on_the_results": {"notes": ["Two bands meet at the valence top, to within 5 meV."]}, "run_times": {"this_property": ["r²SCAN+rVV10 single point with band energies, 2 runs (5 atoms, 72 k-points): 8 s (bands at 68 k-points) and 10 s (bands at 247 k-points) on 4 vCPUs (Intel Xeon).", "r²SCAN+rVV10 single point with band energies, 3 runs (5 atoms, 72 k-points): from 4 s (bands at 268 k-points) to 7 s (bands at 320 k-points) on 16 vCPUs (Intel Xeon), summing to 17 s.", "BoltzTraP2, band interpolation and Boltzmann transport (5 atoms, 3 bands, 543 irreducible k-points): 12 s on 4 vCPUs (AMD EPYC).", "Together these used 6.5 vCPU-minutes."]}}